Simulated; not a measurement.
{"material": "amorphous Hf₀.₈Be₀.₂O₁.₈ on 4H-SiC", "family": "amorphous insulators on GaN and silicon carbide", "design": {"channel": "4H-SiC", "host": "Hf", "guest": "Be", "share": 0.2, "nitrogen": 0}, "what": "one cell of amorphous Hf₀.₈Be₀.₂O₁.₈", "formula": "Be7Hf28O63", "method": "Quenched from the melt with the learned potential PET-MAD, which also gave the vibrations, and relaxed with its cell in r²SCAN (our DFT code). The gap with vibrations is from one snapshot, so its difference from the gap at rest is noisy. A gap is at Γ. It passes over one filled level for every 20 anions, and up to as many empty ones that are spread over fewer than ten atoms. The optical permittivity is from r²SCAN in VASP.", "check_against_measurements": {"summary": "Barriers for holes were compared with 18 photoemission values from three groups, mostly of simple oxides on GaN. A change of insulator within one group's values was 0.63 eV off, against 1.03 eV for predicting no change, but among the metal oxides alone it was hardly better than predicting no change. Barriers for electrons failed the same check (1.6 eV off, no better than no change), and oxynitrides, the interface's own dipole and the other properties are unchecked.", "properties": {"barrier for holes": {"bar": "missed, with an error in a change of 0.63 eV, where 0.5 was allowed and predicting no change gives 1.03", "least_change_taken_as_resolved": "0.65 eV"}}, "failed": {"barrier for electrons": "an error in a change of 1.63 eV, against a bar of 0.50 and 1.60 for predicting no change"}}, "caveats": ["The hybrid's gaps of these glasses can miss those of real films by about 2 eV either way. Silica's is 9.9 eV against a measured 8.9 (Afanas'ev and Stesmans, 2000), and MgO's barriers on GaN are 2.3 eV for holes and 0.1 for electrons, against a measured 1.2 and 2.8 (Supardan and colleagues, 2019)."], "caution": "Some of these results are doubtful; see the notes after them.", "quench_ps": 14.4, "partly_crystallised": false, "density_g_cm3": 8.577, "optical_permittivity_zz": 4.089, "gap_ev": {"r2scan": 4.682, "hse06": 5.79, "dielectric_dependent_pbe0": 6.506, "dielectric_dependent_pbe0_with_vibrations": 6.362}, "cations": {"Be": {"anions_around": 4.0, "median_bond_angstrom": 1.654}, "Hf": {"anions_around": 6.321, "median_bond_angstrom": 2.098}}, "largest_force_left_ev_angstrom": 0.06, "structure_from_learned_potential": {"lattice_angstrom": [[10.56, 0.0, 0.0], [0.0, 10.56, 0.0], [0.0, 0.0, 10.56]], "sites_fractional": [["O", 0.1497, 0.2517, 0.1946], ["Hf", 0.906, 0.8445, 0.3332], ["Hf", 0.6346, 0.9415, 0.8408], ["Hf", 0.7175, 0.6452, 0.8788], ["O", 0.009, 0.1326, 0.8182], ["O", 0.7078, 0.3617, 0.0156], ["O", 0.927, 0.8783, 0.7872], ["Hf", 0.4372, 0.1712, 0.2991], ["Be", 0.0721, 0.8183, 0.7869], ["Hf", 0.3488, 0.8637, 0.661], ["O", 0.5181, 0.5337, 0.2877], ["O", 0.1443, 0.4687, 0.8586], ["Hf", 0.6171, 0.0164, 0.4997], ["Hf", 0.5294, 0.4196, 0.9394], ["O", 0.8884, 0.3466, 0.7371], ["O", 0.7745, 0.0821, 0.8961], ["O", 0.8019, 0.4778, 0.2579], ["O", 0.1945, 0.8687, 0.2036], ["Hf", 0.129, 0.1077, 0.6769], ["O", 0.4169, 0.4575, 0.7918], ["Hf", 0.8306, 0.1721, 0.7208], ["Be", 0.2524, 0.8147, 0.9494], ["O", 0.525, 0.5849, 0.5325], ["O", 0.9787, 0.805, 0.5182], ["O", 0.1734, 0.9303, 0.715], ["Hf", 0.5842, 0.4045, 0.6347], ["O", 0.1756, 0.4848, 0.4086], ["O", 0.2881, 0.9573, 0.985], ["O", 0.347, 0.332, 0.3324], ["Hf", 0.8269, 0.8189, 0.6262], ["O", 0.654, 0.239, 0.6809], ["O", 0.5439, 0.9793, 0.3125], ["Hf", 0.6344, 0.8834, 0.1641], ["O", 0.8739, 0.559, 0.9507], ["O", 0.0147, 0.0655, 0.0639], ["O", 0.5282, 0.2286, 0.9321], ["Hf", 0.3782, 0.1092, 0.9078], ["O", 0.7699, 0.9059, 0.4525], ["O", 0.0677, 0.5104, 0.1265], ["O", 0.2039, 0.2077, 0.5244], ["O", 0.9427, 0.8112, 0.135], ["Hf", 0.8804, 0.4241, 0.084], ["O", 0.4159, 0.3582, 0.5638], ["O", 0.9538, 0.269, 0.3974], ["O", 0.3802, 0.1453, 0.117], ["Be", 0.9148, 0.1196, 0.4414], ["O", 0.6482, 0.4892, 0.7964], ["O", 0.998, 0.5199, 0.5733], ["Be", 0.9106, 0.0921, 0.185], ["O", 0.4583, 0.1273, 0.4977], ["O", 0.4652, 0.7986, 0.172], ["Hf", 0.2742, 0.5805, 0.7753], ["O", 0.5698, 0.6002, 0.013], ["O", 0.7332, 0.8239, 0.9727], ["O", 0.3665, 0.4412, 0.0537], ["O", 0.1023, 0.6831, 0.7231], ["O", 0.7833, 0.0094, 0.1418], ["O", 0.9987, 0.3137, 0.9896], ["Hf", 0.9704, 0.5128, 0.7573], ["O", 0.2042, 0.1944, 0.9619], ["O", 0.8433, 0.6525, 0.7335], ["O", 0.7185, 0.9895, 0.6718], ["O", 0.288, 0.0466, 0.3158], ["O", 0.2846, 0.5962, 0.5887], ["Hf", 0.1081, 0.6515, 0.5076], ["Hf", 0.2072, 0.0597, 0.137], ["Hf", 0.1785, 0.3767, 0.0378], ["Hf", 0.3728, 0.5014, 0.4311], ["O", 0.3347, 0.7567, 0.8156], ["Be", 0.3566, 0.2174, 0.5832], ["Hf", 0.6813, 0.1722, 0.0564], ["O", 0.8475, 0.2328, 0.1671], ["Hf", 0.6806, 0.5853, 0.3722], ["O", 0.9564, 0.1005, 0.5846], ["Hf", 0.9193, 0.9179, 0.9767], ["O", 0.2677, 0.6824, 0.0344], ["Be", 0.5861, 0.7156, 0.5839], ["O", 0.6912, 0.4133, 0.4716], ["O", 0.311, 0.6592, 0.3024], ["Hf", 0.3418, 0.8582, 0.327], ["O", 0.5654, 0.0045, 0.0149], ["O", 0.6112, 0.2289, 0.2344], ["O", 0.2574, 0.8297, 0.4936], ["O", 0.9586, 0.0307, 0.3186], ["O", 0.7309, 0.7488, 0.2641], ["O", 0.6295, 0.7673, 0.7476], ["Hf", 0.1399, 0.3064, 0.3768], ["O", 0.0376, 0.6954, 0.3242], ["O", 0.7541, 0.1442, 0.4493], ["O", 0.7237, 0.6886, 0.5243], ["Hf", 0.7703, 0.297, 0.3401], ["Hf", 0.4174, 0.6169, 0.139], ["Be", 0.0464, 0.1778, 0.9519], ["O", 0.0917, 0.8157, 0.944], ["O", 0.5089, 0.847, 0.5451], ["O", 0.3104, 0.1672, 0.7289], ["O", 0.4605, 0.9816, 0.7763], ["Hf", 0.1021, 0.7052, 0.1421]]}, "structure_after_r2scan": {"lattice_angstrom": [[10.634, 0.061, 0.009], [0.061, 10.591, 0.043], [0.009, 0.043, 10.432]], "sites_fractional": [["O", 0.1491, 0.2481, 0.196], ["Hf", 0.9064, 0.8442, 0.3316], ["Hf", 0.6369, 0.9422, 0.8414], ["Hf", 0.7185, 0.6456, 0.879], ["O", 0.0039, 0.1287, 0.8221], ["O", 0.71, 0.3624, 0.0157], ["O", 0.9256, 0.8768, 0.7856], ["Hf", 0.4371, 0.1703, 0.2975], ["Be", 0.0702, 0.8187, 0.7847], ["Hf", 0.3497, 0.8754, 0.6614], ["O", 0.5151, 0.5347, 0.2872], ["O", 0.1477, 0.4655, 0.8565], ["Hf", 0.6182, 0.0173, 0.498], ["Hf", 0.5317, 0.4213, 0.9411], ["O", 0.8898, 0.3449, 0.7356], ["O", 0.7733, 0.0831, 0.8957], ["O", 0.8004, 0.4765, 0.259], ["O", 0.1907, 0.8678, 0.204], ["Hf", 0.1277, 0.1112, 0.6819], ["O", 0.4219, 0.4603, 0.7891], ["Hf", 0.829, 0.1729, 0.7163], ["Be", 0.251, 0.8183, 0.9471], ["O", 0.5208, 0.5874, 0.5327], ["O", 0.9767, 0.8024, 0.5179], ["O", 0.1711, 0.933, 0.7117], ["Hf", 0.5796, 0.4073, 0.6374], ["O", 0.175, 0.4847, 0.4069], ["O", 0.2911, 0.957, 0.9852], ["O", 0.3446, 0.3304, 0.3307], ["Hf", 0.825, 0.8167, 0.6254], ["O", 0.6522, 0.2426, 0.6853], ["O", 0.5546, 0.9879, 0.3091], ["Hf", 0.636, 0.8839, 0.165], ["O", 0.8744, 0.5583, 0.9525], ["O", 0.0145, 0.0658, 0.0663], ["O", 0.5279, 0.2317, 0.9368], ["Hf", 0.3817, 0.1096, 0.9112], ["O", 0.7692, 0.9057, 0.4498], ["O", 0.0703, 0.508, 0.1262], ["O", 0.2033, 0.2087, 0.5251], ["O", 0.9445, 0.8094, 0.1326], ["Hf", 0.8821, 0.4228, 0.0856], ["O", 0.416, 0.3556, 0.5629], ["O", 0.9531, 0.2703, 0.3968], ["O", 0.3767, 0.147, 0.1162], ["Be", 0.9184, 0.1217, 0.4413], ["O", 0.6505, 0.4905, 0.7982], ["O", 0.9989, 0.5184, 0.5738], ["Be", 0.9104, 0.0912, 0.1861], ["O", 0.4561, 0.1248, 0.4983], ["O", 0.4681, 0.7978, 0.1796], ["Hf", 0.2752, 0.5819, 0.7771], ["O", 0.5701, 0.6016, 0.0138], ["O", 0.7337, 0.8242, 0.9741], ["O", 0.3652, 0.4442, 0.0516], ["O", 0.1026, 0.6827, 0.7251], ["O", 0.7862, 0.0073, 0.1424], ["O", 0.0003, 0.3138, 0.9894], ["Hf", 0.9712, 0.5098, 0.7588], ["O", 0.2022, 0.1915, 0.9592], ["O", 0.8443, 0.651, 0.7332], ["O", 0.7196, 0.9895, 0.6711], ["O", 0.2929, 0.0408, 0.3145], ["O", 0.2812, 0.5857, 0.5899], ["Hf", 0.108, 0.6497, 0.5088], ["Hf", 0.2056, 0.0579, 0.1373], ["Hf", 0.18, 0.3739, 0.0373], ["Hf", 0.3698, 0.4977, 0.4299], ["O", 0.3357, 0.7604, 0.8084], ["Be", 0.3555, 0.216, 0.583], ["Hf", 0.683, 0.1741, 0.0569], ["O", 0.8465, 0.2311, 0.168], ["Hf", 0.6775, 0.5852, 0.3714], ["O", 0.9609, 0.1016, 0.5844], ["Hf", 0.9195, 0.9211, 0.9758], ["O", 0.2686, 0.6849, 0.0283], ["Be", 0.5834, 0.7171, 0.5829], ["O", 0.6872, 0.4134, 0.4721], ["O", 0.3031, 0.6565, 0.2947], ["Hf", 0.3365, 0.8524, 0.3266], ["O", 0.5663, 0.007, 0.0165], ["O", 0.6104, 0.2315, 0.2364], ["O", 0.2582, 0.8219, 0.4963], ["O", 0.9587, 0.0307, 0.3201], ["O", 0.7325, 0.7471, 0.2631], ["O", 0.6309, 0.7687, 0.7473], ["Hf", 0.1377, 0.3082, 0.3774], ["O", 0.038, 0.694, 0.3238], ["O", 0.7574, 0.1468, 0.4589], ["O", 0.7205, 0.6878, 0.5236], ["Hf", 0.7686, 0.2967, 0.3428], ["Hf", 0.4174, 0.6186, 0.136], ["Be", 0.0453, 0.1773, 0.954], ["O", 0.094, 0.8213, 0.9415], ["O", 0.5086, 0.8492, 0.5429], ["O", 0.3116, 0.1643, 0.7288], ["O", 0.4648, 0.9842, 0.7782], ["Hf", 0.1039, 0.703, 0.1415]]}, "notes_on_the_results": {"known_limit": "Against 12 measured cases on GaN and SiC, ten of this method's conduction edges were within about 0.8 eV, as often high as low. MgO's was about 3 eV too low, and that of an oxide of Al and Ti 1.5 eV too high. So a change in the barrier for electrons between insulators was no better than predicting none. "}, "run_times": ["r²SCAN and HSE06 on the channel's crystal in our DFT code (8 atoms): 8 s on 16 vCPUs (Intel Xeon).", "melt, quench and vibrations of the glass with PET-MAD, 6 runs (98 atoms): 2,570 to 3,251 s each on 4 vCPUs (AMD EPYC).", "r²SCAN relaxation of the glass in our DFT code, 6 runs (98 atoms): 114 to 414 s each on 16 vCPUs (AMD EPYC, Intel Xeon).", "levels of the glass in our DFT code, once with HSE06 and twice with dielectric-dependent PBE0, 6 runs (98 atoms): 385 to 1,327 s each on 16 vCPUs (AMD EPYC, Intel Xeon).", "melt and quench of the insulator on the channel with PET-MAD, 10 runs (278 atoms): 1,221 to 2,126 s each on 16 vCPUs (AMD EPYC).", "r²SCAN relaxation of the stack in our DFT code, 10 runs (374 atoms): 229 to 441 s each on 16 vCPUs (AMD EPYC, Intel Xeon)."]}